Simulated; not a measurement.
{"formula": "KAg2PS4", "space_group": "I-42m", "property": "lattice thermal conductivity", "of": {"temperature_K": 600}, "method": {"name": "the phonons' Boltzmann equation with three-phonon, four-phonon and isotope scattering, and wave-like tunnelling between branches, on forces from r²SCAN", "program": "The DFT code, phono3py 4.13 and FourPhonon 1.3, with our own scripts for the force constants", "known_error": "In our tests near 300 K, some in PBEsol, crystals that were too anharmonic for this method or had imaginary modes came out at 0.3 to 4 times the measured value."}, "notes": ["Wavevectors q are in the reciprocal axes of the conventional cell.", "The remaining notes are on the crystal's structure and ground state.", "r²SCAN puts Cu's and Ag's filled d levels too high, so such a compound's gap is typically 0.6 to 1.1 eV too narrow, and can close."], "caution": "Some of these results are doubtful; see the notes after them.", "structure": {"cell": {"a": 6.632, "c": 8.247}, "sites": [["K", "2a", 0, 0, 0], ["Ag", "4d", 0, 0.5, 0.25], ["P", "2b", 0, 0, 0.5], ["S", "8i", 0.1813, 0.1813, 0.3601]], "relaxed_in": "r²SCAN", "starting_structure": "a measured one from the Crystallography Open Database"}, "values": {"conductivity_W_per_m_K": null}, "ground_state": {"method": "r²SCAN", "program": "dft", "energy_above_hull_meV_per_atom": 0, "magnetic_order": "none"}, "notes_on_the_results": {"notes": ["The conductivity isn't settled, since at 600 K the calculated widths of its phonons are on average 23.8% of their frequencies, counting none as over 100%, and we trust this perturbation theory only up to 8%. Without four-phonon scattering, whose calculated rates are unsure once they are so high, the mean width would be 15.0%. The fitted force constants give no imaginary phonon.", "The solution itself came to 0.44 W/(m K), as a mean over directions. That and the figures below may be far off, and count as no values. In our tests, crystals that were too anharmonic mostly came out at 0.4 to 0.9 times their measured conductivities, but CuI at 4 times. The force constants were fitted to the forces in 140 randomly displaced supercells, with Born charges found by perturbation theory with r²SCAN.", "By direction, the solution came to 0.51 W/(m K) in the plane of a and b, and 0.30 along c.", "The heat capacity is 1.77 MJ/(m³ K). In displacements as large as classical thermal motion's, the cubic forces are 27% of the harmonic ones. The strongest bonds set that figure, which says little of a loosely held atom. Over all the modes, most of which carry little heat, the phonons' widths are on average 23.8% of their frequencies, and would be 15.0% without four-phonon scattering. Four-phonon collisions make 42% of the scattering of those that carry the heat.", "Half of the heat is carried by phonons below 40 cm⁻¹, and nine tenths below 151, in a spectrum that reaches 546 and whose widest gap runs from 295 to 408. Half is carried by free paths of over 0.76 nm, in modes that hold 2.2% of the heat capacity. Half is carried by phonons that are faster than 1.7 km/s, and half by those that live longer than 0.59 ps. These medians follow whichever modes still carry the heat, so more scattering can raise them.", "By frequency, in steps of 100 cm⁻¹ from zero, the shares of the heat are 75, 18, 1, 0, 0 and 6%. By branch, counted from the lowest at each wavevector, the first 6 carry 16, 16, 7, 18, 4 and 6%, and the other 18 together 33%.", "These are the 8 modes with the largest shares of the heat on this mesh of 1,458 wavevectors, each with its number of equivalent wavevectors, its frequency, speed and lifetime, and their joint share: branch 4 at q = (1/9, 0, 1/9), ×8, 29 cm⁻¹, 3.6 km/s, 3.0 ps, 5.0%; branch 2 at q = (1/9, 0, 1/9), ×8, 17 cm⁻¹, 2.2 km/s, 5.4 ps, 3.4%; branch 1 at q = (1/9, 0, 0), ×4, 11 cm⁻¹, 2.0 km/s, 10 ps, 3.2%; branch 2 at q = (1/9, 0, 0), ×4, 13 cm⁻¹, 2.2 km/s, 6.9 ps, 2.7%; branch 1 at q = (0, 0, 1/9), ×2, 9 cm⁻¹, 2.0 km/s, 22 ps, 2.5%; branch 2 at q = (0, 0, 1/9), ×2, 9 cm⁻¹, 2.0 km/s, 22 ps, 2.5%; branch 4 at q = (1/9, 1/9, 0), ×4, 35 cm⁻¹, 4.0 km/s, 2.1 ps, 2.3%; branch 1 at q = (1/9, 0, 1/9), ×8, 12 cm⁻¹, 1.7 km/s, 6.3 ps, 2.2%. The modes nearest Γ also stand for the longer waves that the mesh misses, so their shares, and those of the lowest frequencies, depend on the mesh. The four-phonon rates are sampled at random, so the lifetime and share of a mode that is scattered mostly that way can be far off.", "It would be 39% higher without four-phonon scattering, the same with one isotope of each element, and the same by relaxation times, which treat every collision as resisting the flow. Tunnelling between modes gives 64% of it, or 0.28 W/(m K), which is left out of the shares of the heat above. Our own correction for the longest sound waves, which phono3py's mesh samples poorly, gives 4% of the conductivity. In grains of 100 nm, whose walls scatter every phonon, it is 0.43 W/(m K), or 98% as much. That includes 0.28 W/(m K) of tunnelling, which was calculated again with the walls' scattering added to the modes' widths. Of the heat in those grains, tunnelling aside, half is carried below 45 cm⁻¹ and nine tenths below 154, and the lowest three branches carry 36%. With tunnelling, the conductivity within such a grain is 0.50 W/(m K) along a, 0.50 along b and 0.28 along c. Tunnelling isn't calculated again for the mean values without four-phonon scattering and with one isotope of each element, but is held at 0.28 W/(m K).", "By the fitted force constants, the lowest optical mode at Γ is 22 cm⁻¹, moving the atoms mostly along c, with 100% of its kinetic energy on Ag; and the lowest mode of the waves that double the cell, at q = (1/2, 1/2, 0), is 28 cm⁻¹, moving the atoms mostly along c, with 89% of its kinetic energy on Ag. Under 40 cm⁻¹ the fit can be off by tens of cm⁻¹, and can hide a weak instability. A mode can be low because its atoms are heavy, so these shares needn't show which atom is held most loosely.", "At 600 K its phonons are strongly damped. Heat then also shifts their frequencies, which is left out, and can change the value by a third or more.", "A separate calculation of its harmonic spectrum, by frozen waves, found no imaginary mode at its own wavevectors."]}, "run_times": {"this_property": ["Drawing of randomly displaced supercells: 1 s on 4 vCPUs (AMD EPYC).", "r²SCAN single point, 66 runs: from 7 s (40 atoms, 2×2×2 k-mesh) to 12 s (40 atoms, 12 k-points) on 16 vCPUs (AMD EPYC), summing to 10 min.", "r²SCAN single point, 78 runs: from 12 s (24 atoms, 12 k-points) to 26 s (32 atoms, 12 k-points) on 4 vCPUs (AMD EPYC), summing to 23 min.", "r²SCAN DFPT permittivity and Born charges with their ground state (8 atoms, 5×5×5 k-mesh, further k-points of its own for the field's response): 19 s on 16 vCPUs (Intel Xeon).", "phono3py and FourPhonon, phonon Boltzmann transport with three-phonon scattering and randomly sampled four-phonon processes, after a fit of force constants to given forces (8 atoms, 1,458 three-phonon q-points): 4.0 min on 16 vCPUs (Intel Xeon).", "Together these used 5.4 vCPU-hours."]}}